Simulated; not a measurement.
{"material": "amorphous Hf₃₅Al₃₁Si₂₆Zr₈ oxide", "nominal_atomic_percent": {"Al": 10.9, "Hf": 12.3, "O": 64.85, "Si": 9.14, "Zr": 2.81}, "how_its_cells_were_made": "The learned potential PET-MAD-S 1.6 cooled 6 melts of about 99 atoms (starting temperature 4200 to 4500 K) at 93 to 99 K/ps, with its pressure corrected to DFT's, to 45% of their starting temperature, and then to 300 K in a few ps. VASP, in r²SCAN+rVV10 without spin, then relaxed each glass's atoms and volume at 0 K. Springs kept the hot anions from pairing. So fast a quench leaves more disorder than a real glass has, and the composition may really crystallise or unmix.", "cell": "Number 2 of 6. One cell's values scatter about the glass's.", "atoms_in_the_cell": {"Al": 12, "Hf": 12, "O": 66, "Si": 9, "Zr": 3}, "structure": {"method": "A learned potential's quench, last relaxed in r²SCAN+rVV10 by our DFT code.", "cubic_cell_side_angstrom": 10.842, "positions_angstrom": {"Al": [[1.52, 9.18, 8.89], [5.08, 5.37, 6.26], [7.77, 0.44, 0.59], [1.06, 7.53, 5.17], [5.49, 2.83, 4.56], [0.9, 7.32, 0.43], [9.8, 8.82, 7.1], [2.88, 1.78, 3.86], [9.51, 9.84, 4.54], [0.58, 2.97, 7.66], [5.85, 4.61, 1.54], [7.42, 3.93, 6.59]], "Hf": [[9.53, 2.88, 10.54], [3.73, 10.12, 4.7], [3.44, 2.49, 6.78], [9.6, 0.51, 8.11], [10.68, 2.32, 4.76], [7.89, 2.59, 2.8], [6.09, 6.34, 9.1], [5.05, 1.52, 1.46], [6.61, 1.92, 9.02], [2.29, 4.91, 4.74], [1.82, 1.44, 10.3], [6.91, 0.44, 5.89]], "O": [[8.48, 6.89, 4.97], [4.06, 5.95, 4.67], [8.22, 6.49, 9.46], [1.73, 7.19, 3.56], [9.45, 3.36, 3.78], [0.62, 7.73, 9.57], [1.35, 3.38, 5.81], [7.21, 8.34, 6.7], [3.63, 4.42, 6.62], [6.89, 0.84, 2.13], [2.78, 8.63, 5.68], [6.44, 5.08, 7.55], [4.68, 6.93, 7.03], [9.72, 4.89, 10.73], [7.67, 3.35, 9.79], [9.94, 0.61, 3.97], [10.71, 1.97, 9.15], [4.03, 8.27, 3.13], [9.86, 6.99, 7.17], [0.42, 0.35, 0.52], [5.22, 1.8, 6.13], [6.64, 10.73, 7.91], [2.7, 3.63, 10.66], [2.8, 8.25, 8.24], [5.12, 3.42, 0.4], [6.09, 0.81, 10.66], [7.65, 4.38, 1.82], [7.8, 9.43, 4.4], [6.15, 8.34, 9.12], [1.32, 5.68, 0.48], [8.53, 9.75, 0.77], [6.05, 7.39, 4.43], [5.45, 10.03, 5.47], [5.71, 3.12, 2.76], [5.01, 5.9, 2.32], [2.11, 2.3, 8.24], [8.45, 0.94, 9.73], [2.74, 0.87, 5.45], [3.66, 3.19, 4.49], [7.92, 7.52, 2.08], [6.33, 5.8, 0.18], [7.59, 2.22, 7.21], [10.05, 9.24, 2.84], [4.23, 0.8, 3.29], [2.06, 8.35, 1.15], [0.18, 9.88, 7.92], [2.04, 6.48, 6.3], [1.24, 1.75, 3.32], [0.1, 4.53, 8.26], [8.95, 10.5, 6.29], [2.23, 10.6, 9.51], [4.63, 2.72, 8.81], [2.03, 9.84, 3.25], [3.18, 1.26, 0.9], [7.12, 1.9, 4.54], [8.96, 1.78, 1.26], [8.98, 4.61, 6.28], [10.35, 1.87, 6.71], [6.19, 4.28, 5.29], [8.7, 9.28, 8.49], [0.56, 3.04, 0.75], [10.63, 8.76, 5.45], [0.1, 5.92, 4.97], [10.04, 7.49, 0.88], [2.05, 4.35, 2.66], [4.36, 5.33, 9.44]], "Si": [[3.18, 7.53, 6.9], [9.56, 6.01, 5.81], [7.34, 8.04, 5.09], [7.1, 9.16, 8.14], [1.64, 4.23, 1.06], [4.16, 3.85, 9.95], [2.43, 8.34, 2.69], [4.83, 6.85, 3.55], [9.07, 8.57, 1.68]], "Zr": [[0.45, 0.09, 2.36], [10.21, 6.09, 9.08], [8.24, 6.03, 0.72]]}}, "density": {"method": "The volume that VASP's r²SCAN+rVV10 gave after the learned potential's quench.", "known_error": "It was 4% from the measured density (root mean square) in 45 oxide glasses and dense films.", "g_per_cm3": 5.27}, "thermal_conductivity": {"method": "Calculated by the harmonic theory of Allen and Feldman, in r²SCAN+rVV10 without spin, by our plane-wave PAW DFT code. That relaxed the cell's atoms again at its volume, to 0.003 eV/Å, and found its force constants by perturbation theory, at 500 eV and Γ. They were interpolated to 4×4×4 wavevectors, with the long-ranged forces of the Born charges. A mode's diffusivity sums its couplings to the others by the heat flux, and we gave that sum's delta function a Gaussian's standard deviation of 1.3 meV, which is four spacings of the lower half of the modes. The modes have Bose–Einstein statistics, and the structure is frozen at every temperature. Anharmonicity, the long free paths of sound waves, any electrons' heat and a film's interfaces are left out.", "known_error": "It usually reads low, and it failed its check on films. For about 55 bulk oxide glasses at room temperature, it gave a median 0.8 of the measured value, and 0.65 to 1.1 for eight in ten. About a quarter of those were measured as diffusivities, which we multiplied by our own heat capacities. For 19 oxide and nitride films the median was 0.8 too, but that range was 0.5 to 1.6, and it predicted the changes between one laboratory's films no better than assuming none. In–Zn and In–Ga–Zn oxides read 0.45 to 0.75, and no oxide of Hf or Zr could be checked. Other temperatures are nearly unchecked, and the cold values can be much lower still, as Si₃N₄'s was at 100 K.", "at_300_k_w_per_m_k": 0.774, "along_x_y_and_z_at_300_k_w_per_m_k": [0.816, 0.733, 0.773], "by_temperature_w_per_m_k": {"100 K": 0.357, "150 K": 0.506, "200 K": 0.621, "250 K": 0.709, "300 K": 0.774, "400 K": 0.859, "500 K": 0.91, "600 K": 0.941}}, "dielectric_response": {"method": "Perturbation theory in r²SCAN+rVV10 by our DFT code, on a shifted 2×2×2 mesh, with the ions' part from the harmonic modes at Γ. One soft mode can dominate that part in a cell.", "known_error": "These weren't themselves checked against measurements. In 356 oxide cells both constants were a median 2% above those of a method in VASP, whose static constant erred by about 25% against measured oxides. That one was 1.6 to 1.8 times too high for five of nine films with much La or Zr, and only 0.4 to 0.6 of the four highest measured constants, those of Nb₂O₅, SrTa₂O₆, LaLuO₃ and a bismuth borate.", "electronic_dielectric_constant": 3.25, "static_dielectric_constant": 10.5, "mean_born_charges_e": {"Al": 2.85, "Hf": 4.66, "O": -2.03, "Si": 3.4, "Zr": 4.47}}, "run_times": ["r²SCAN+rVV10 relaxation, perturbation theory with a field and Allen–Feldman sums in our DFT code (102 atoms): 589 s on 16 vCPUs (AMD EPYC)."]}